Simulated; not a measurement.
{"formula": "AlMo4S8", "space_group": "R3m", "property": "Bader charges", "method": {"name": "r²SCAN, with Bader's analysis of the density", "program": "our DFT code", "known_error": "In our tests on over 100 crystals, our DFT code's and VASP's mean charges of an element differed by 0.01 e in the median, and by about 0.3 e at most, in perchlorates, where our DFT code's match a calculation with all the electrons."}, "notes": ["Sites are numbered by element in the order of the structure's list, and are given only where an element's atoms differ by 0.05 e or more.", "A Bader charge is not an oxidation state: in a salt it's usually smaller, and in an alloy it also counts how the atoms share the space.", "Our own script averages the atoms' charges, and gives any maximum of the density on a bond between two like atoms of a non-metal or metalloid to those atoms.", "The remaining notes are on the crystal's structure and ground state.", "r²SCAN can choose the wrong magnetic order, or give one to a crystal that really has none."], "caution": "The crystal's structure or ground state is in some doubt; see the notes after the results.", "structure": {"cell": {"a": 6.96, "c": 16.756}, "sites": [["Al", "3a", 0, 0, 0], ["Mo", "3a", 0, 0, 0.403], ["Mo", "9b", 0.1959, 0.8041, 0.2011], ["S", "3a", 0, 0, 0.1354], ["S", "3a", 0, 0, 0.6322], ["S", "9b", 0.179, 0.821, 0.9575], ["S", "9b", 0.1793, 0.8207, 0.4582]], "relaxed_in": "r²SCAN", "starting_structure": "a measured one from the Crystallography Open Database"}, "values": {"mean_charges_e": {"Al": 2.33, "Mo": 1.28, "S": -0.93}, "charges_of_unlike_sites_e": {"S1": -1.16, "S2": -0.71, "S3": -1.16, "S4": -0.7}, "mean_basin_volumes_Å3": {"Al": 5.4, "Mo": 12.8, "S": 22.2}}, "ground_state": {"method": "r²SCAN", "program": "our DFT code", "energy_above_hull_meV_per_atom": 0, "magnetic_order": "ferromagnetic", "kind_of_order_is_decided_in_this_method": false}, "notes_on_the_results": {"notes": ["The remaining notes are on the crystal's structure and ground state.", "The magnetic order is undecided, since the lowest states are too close to rank with confidence.", "The gap depends on the order: in r²SCAN and on the same k-points, another state, with opposed spins and no net moment, has a gap that is 0.11 eV wider.", "In r²SCAN, a gap as narrow as this crystal's is often half the real one, or less."]}, "run_times": {"this_property": ["Our DFT code, r²SCAN single point with Bader charges (13 atoms, 6×6×6 k-mesh, spin-polarised): 62 s on 4 vCPUs (AMD EPYC)."]}}